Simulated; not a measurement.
{"formula": "NaInS2", "space_group": "R-3m", "property": "infrared spectrum", "method": {"name": "r²SCAN, from the harmonic vibrations at Γ and the Born charges", "program": "dft", "known_error": "In our tests of r²SCAN on 200 measured infrared and Raman lines of 41 crystals, half of the frequencies were within 1.6% and nine in ten within 7%, soft ones worst, but no intensity was compared with a measurement."}, "notes": ["By symmetry, the optical modes are A1g + Eg, seen in Raman spectra alone; and 2A2u + 2Eu, seen in infrared spectra alone.", "Only a few kinds of bond are examined in naming a mode's motion, so it may also stretch others.", "The lines are at their harmonic, transverse frequencies. Stability away from Γ wasn't calculated. Intensities are areas, averaged over directions and for a mole of the formula as it's written. A relative one has the largest as 100, and is null where symmetry forbids the line. Brackets give the direction of the field that is absorbed. Only the main shares of the kinetic energy are given.", "The remaining notes are on the crystal's structure and ground state.", "The gap in r²SCAN is typically 20 to 30% too narrow, by our tests."], "caution": "The crystal's structure or ground state is in some doubt; see the notes after the results.", "structure": {"cell": {"a": 3.822, "c": 19.915}, "sites": [["Na", "3a", 0, 0, 0], ["In", "3b", 0, 0, 0.5], ["S", "6c", 0, 0, 0.24]], "relaxed_in": "r²SCAN", "starting_structure": "a measured one from the Crystallography Open Database"}, "values": {"infrared_active_lines": 4, "strongest_line_cm-1": 184, "its_intensity_km_per_mol": 1130, "total_intensity_km_per_mol": 1474, "highest_polar_longitudinal_frequency_cm-1": 316, "lines": [{"frequency_cm-1": 124, "symmetry": "Eu (⊥ c)", "relative_intensity": 0, "raman_active": false, "kinetic_energy": "Na 76%, In 23%"}, {"frequency_cm-1": 167, "symmetry": "Eg", "relative_intensity": null, "raman_active": true, "kinetic_energy": "S 100%", "motion": "stretches In–S"}, {"frequency_cm-1": 183, "symmetry": "A2u (∥ c)", "relative_intensity": 18, "raman_active": false, "kinetic_energy": "Na 85%"}, {"frequency_cm-1": 184, "symmetry": "Eu (⊥ c)", "relative_intensity": 100, "raman_active": false, "kinetic_energy": "S 67%, In 20%", "motion": "stretches In–S"}, {"frequency_cm-1": 261, "symmetry": "A2u (∥ c)", "relative_intensity": 11, "raman_active": false, "kinetic_energy": "S 55%, In 41%", "motion": "stretches In–S"}, {"frequency_cm-1": 292, "symmetry": "A1g", "relative_intensity": null, "raman_active": true, "kinetic_energy": "S 100%"}]}, "ground_state": {"method": "r²SCAN", "program": "dft", "energy_above_hull_meV_per_atom": 0, "magnetic_order": "none"}, "notes_on_the_results": {"notes": ["The Born charges, as means over directions and each element's atoms, are 1.29 for Na, 3.24 for In and −2.26 for S. A line's dipole needn't follow from the mean Born charges, since their principal values run from 1.08 to 1.70 for Na, from 1.82 to 3.96 for In and from −2.52 to −1.76 for S.", "The remaining notes are on the crystal's structure and ground state.", "Learned potentials relaxed some other structures of this formula and put them higher, and DFT didn't calculate them, so one may still be lower."]}, "run_times": {"this_property": ["r²SCAN DFPT Γ-point phonons, permittivity and Born charges with their ground state (4 atoms, 196 k-points, further k-points of its own for the field's response): 61 s on 4 vCPUs (Intel Xeon Platinum 8375C)."]}}